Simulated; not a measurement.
{"formula": "Mn2Ir", "space_group": "Pnma", "property": "plasma frequency and Fermi velocity", "method": {"name": "r²SCAN", "program": "The DFT code and BoltzTraP2 26.3.1", "known_error": "In our tests on 28 metals, its plasma frequencies missed the measured ones by 13% in the median and were mostly too high, most of all in the magnets Fe and FeSn, at 1.7 and 2.6 times the measured."}, "notes": ["BoltzTraP2 interpolated the bands from 893 irreducible k-points. The sums over the Fermi surface are at 300 K, without spin–orbit coupling. The plasma frequency is Drude's, unscreened. All electrons are taken to have one mean free path λ, which isn't calculated. Correlations that make electrons heavier are left out.", "These are the figures of the magnetic order that is given, and can change much with that order.", "The remaining notes are on the crystal's structure and ground state.", "A non-collinear magnetic order, of which none was calculated, may be lower.", "r²SCAN can give a metal moments that are too large, or that the real one lacks, and can choose the wrong order.", "r²SCAN's large moments on Mn made several metals' volumes over 5% too large in our tests."], "caution": "The crystal's structure or ground state is in some doubt; see the notes after the results.", "structure": {"cell": {"a": 4.805, "b": 4.312, "c": 8.176}, "sites": [["Mn", "4c", 0.1789, 0.25, 0.017], ["Mn", "4c", 0.135, 0.25, 0.6717], ["Ir", "4c", 0.1959, 0.25, 0.34]], "relaxed_in": "r²SCAN", "starting_structure": "a calculated one from the Alexandria database"}, "values": {"plasma_frequency_eV": 2.94, "rms_fermi_velocity_1e5_m_per_s": 2.64, "resistivity_times_mean_free_path_1e-16_ohm_m2": 16.8, "lowest_plasma_frequency_eV": 2.3, "highest_plasma_frequency_eV": 3.75, "resistivity_times_mean_free_path_along_best_axis_1e-16_ohm_m2": 11.2, "resistivity_times_mean_free_path_along_worst_axis_1e-16_ohm_m2": 26.7}, "ground_state": {"method": "r²SCAN", "program": "dft", "energy_above_hull_meV_per_atom": 58, "magnetic_order": "antiferromagnetic"}, "notes_on_the_results": {"notes": ["The plasma frequency is 3.75 eV along b, 2.55 along a and 2.30 along c, with a root mean square of 2.94. On their own k-mesh, these sums have 0.67 states per eV and atom at the Fermi level.", "The resistivity times λ is 11.2 × 10⁻¹⁶ Ω m² along b, 19.3 along a and 26.7 along c, with a harmonic mean of 16.8.", "The remaining notes are on the crystal's structure and ground state.", "The crystal lies 58 meV per atom above another structure of this formula, one from our own calculations in space group Cmmm."]}, "run_times": {"this_property": ["r²SCAN single point with band energies, 6 runs (12 atoms, 480 k-points, spin-polarised): from 26 s (bands at 446 k-points) to 34 s (bands at 320 k-points) on 16 vCPUs, summing to 2.9 min.", "BoltzTraP2, band interpolation and Boltzmann transport, 3 runs (12 atoms, 14 bands): from 4 s (125 irreducible k-points) to 8 s (893 irreducible k-points) on 4 vCPUs (AMD EPYC), summing to 16 s.", "Together these used 48 vCPU-minutes."]}}